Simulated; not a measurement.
{"formula": "LaIrGaN", "space_group": "P4/nmm", "property": "Bader charges", "method": {"name": "r²SCAN, with Bader's analysis of the density", "program": "our DFT code", "known_error": "In our tests on over 100 crystals, our DFT code's and VASP's mean charges of an element differed by 0.01 e in the median, and by about 0.3 e at most, in perchlorates, where our DFT code's match a calculation with all the electrons."}, "notes": ["A Bader charge is not an oxidation state: in a salt it's usually smaller, and in an alloy it also counts how the atoms share the space.", "Our own script averages the atoms' charges, and gives any maximum of the density on a bond between two like atoms of a non-metal or metalloid to those atoms.", "Electrons between the atoms, as in an electride, count as an atom's unless the density has a maximum there.", "The values leave out spin–orbit coupling."], "structure": {"origin_choice": 2, "cell": {"a": 3.999, "c": 8.743}, "sites": [["La", "2c", 0.25, 0.25, 0.3502], ["Ir", "2a", 0.75, 0.25, 0], ["Ga", "2c", 0.25, 0.25, 0.8383], ["N", "2c", 0.25, 0.25, 0.6178]], "relaxed_in": "r²SCAN", "starting_structure": "a calculated one from the Alexandria database"}, "values": {"mean_charges_e": {"La": 1.84, "Ir": -0.86, "Ga": 0.73, "N": -1.71}, "mean_basin_volumes_Å3": {"La": 20.6, "Ir": 21.2, "Ga": 11.7, "N": 16.4}}, "ground_state": {"method": "r²SCAN", "program": "our DFT code", "energy_above_hull_meV_per_atom": 36, "magnetic_order": "none"}, "run_times": {"this_property": ["Our DFT code, r²SCAN single point with Bader charges (8 atoms, 648 k-points): 27 s on 4 vCPUs (AMD EPYC)."]}}